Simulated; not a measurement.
{"formula": "MgIn2SnO6", "space_group": "R3", "property": "band gap", "method": {"name": "HSE06, without phonons or spin–orbit coupling, but for the values that name the coupling", "program": "dft", "known_error": "In our tests on 31 oxides and halides of Zn, Cd, Ga, In, Ge, Sn or Sb, HSE06's gap was nearly always narrower than the measured one, by 0.55 eV on average."}, "notes": ["HSE06's band edges were sought on its k-mesh, at points where the ground state's bands lie at or near their edges, and where its own levels pointed to a narrower gap. So a place that symmetry doesn't fix is usually taken from those bands, and is only rough.", "The change that spin–orbit coupling makes to the gap is from HSE06 made self-consistent with it.", "Coordinates of k are in the reciprocal axes of the conventional cell."], "values": {"band_gap_eV": 3.45, "gap_type": "indirect", "valence_top_at": "near k = (0.34, −0.13, 0.19)", "conduction_bottom_at": "Γ", "least_direct_gap_eV": 3.51, "least_direct_gap_at": "Γ", "band_gap_with_spin_orbit_eV": 3.45, "least_direct_gap_with_spin_orbit_eV": 3.51}, "structure": {"cell": {"a": 5.382, "c": 14.298}, "sites": [["Mg", "3a", 0, 0, 0], ["In", "3a", 0, 0, 0.2148], ["In", "3a", 0, 0, 0.7151], ["Sn", "3a", 0, 0, 0.5041], ["O", "9b", 0.0169, 0.7134, 0.6021], ["O", "9b", 0.0214, 0.3772, 0.7702]], "relaxed_in": "r²SCAN", "starting_structure": "a calculated one from the Alexandria database"}, "ground_state": {"method": "r²SCAN", "program": "dft", "energy_above_hull_meV_per_atom": 19, "band_gap_eV": 2.5, "band_gap_with_spin_orbit_eV": 2.5, "magnetic_order": "none"}, "run_times": {"this_property": ["HSE06 single point with band energies, 2 runs (10 atoms): 12 s (3×3×3 k-mesh, bands at 1 k-point) and 24 s (98 k-points, bands at 4 k-points) on 16 vCPUs (AMD EPYC).", "HSE06+SOC single point with band energies (10 atoms, 3×3×3 k-mesh, bands at 1 k-point): 54 s on 16 vCPUs (AMD EPYC).", "Together these used 24 vCPU-minutes."]}}